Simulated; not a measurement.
{"formula": "As2SeS2", "space_group": "P2_1/c", "property": "point defect", "of": {"defect": "S on Se's site"}, "method": {"name": "DD-RSH-CAM supercell at one k-point, with the atoms held where r²SCAN+rVV10 left them after a search in PBEsol, and corrected for its size", "program": "VASP 6.6.1, with our DFT code for the band gap and the permittivities, and pydefect 0.10.1 for the correction"}, "notes": ["Charges from +2 to −2 were calculated, in a supercell of 60 atoms whose images lie 9.5 Å apart. There, at one mean-value k-point, away from Γ, VASP relaxed 17 defect structures with PBEsol, and then, with r²SCAN+rVV10, the best at each charge that the defect held. A relaxation stops, often at its first step in the second functional, once it is predicted to gain under 4 meV more in the first or 8 meV in the second, and that gain is counted. One that runs out of steps may have up to 50 meV left. The size correction (after Kumagai and Oba) uses a static permittivity of 7.8 to 15.4 by axis.", "An electron that might trap itself beside it wasn't sought. Only the nearest neighbours are listed, so longer bonds may be left out.", "The remaining notes are on the crystal's structure and ground state.", "The gap in r²SCAN+rVV10 is typically 20 to 30% too narrow, by our tests."], "caution": "The crystal's structure or ground state is in some doubt; see the notes after the results.", "structure": {"cell": {"a": 4.483, "b": 9.459, "c": 11.922, "beta": 107.48}, "sites": [["As", "4e", 0.053, 0.1288, 0.2786], ["As", "4e", 0.288, 0.673, 0.9832], ["Se", "4e", 0.1803, 0.0825, 0.6633], ["S", "4e", 0.0603, 0.7044, 0.5987], ["S", "4e", 0.3688, 0.6313, 0.3831]], "relaxed_in": "r²SCAN+rVV10", "starting_structure": "a calculated one from the Materials Project"}, "values": {"host_band_gap_eV": 1.96, "stable_charges": [0], "transition_levels": []}, "ground_state": {"method": "r²SCAN+rVV10", "program": "our DFT code", "energy_above_hull_meV_per_atom": 20, "magnetic_order": "none"}, "notes_on_the_results": {"notes": ["VASP then ran DD-RSH-CAM on two of the defect's structures and on the perfect cell, with the atoms held. Those are the states that were stable in r²SCAN or might become so, and the hybrid hasn't tested any other charge. The valence-band top is the perfect cell's highest level, moved by r²SCAN's step from its k-point to the true top, and the gap of 2.0 eV is DD-RSH-CAM's by our DFT code. DD-RSH-CAM's share of exact exchange falls from 100% at short range to 12% at long range, which is the inverse of the crystal's electronic permittivity, and is half way between at 0.4 Å.", "The defect is neutral at every Fermi level, with no level found in the gap. No positive state was found to be stable in the gap (though the crossing (+2/0) lies only 0.03 eV inside the valence band). No negative state was found to be stable in the gap.", "Counting from the valence-band top, the study from r²SCAN+rVV10's energies, in HSE06's gap of 1.8 eV, has no level in the gap.", "At a charge of 0, it has 2 As at 2.31 Å, where Se had 2 As at 2.45 Å.", "The remaining notes are on the crystal's structure and ground state.", "The crystal's relaxation moved far from the starting structure.", "The crystal lies 20 meV per atom above another structure of this formula, one from our own calculations in space group P2_1/c too but with its atoms arranged differently."], "on_the_method": {"known_error": "This sort of defect wasn't checked systematically, but donors' levels deeper than 0.1 eV were 0.4 eV from measured ones on average, and anion vacancies' 0.2 eV."}}, "run_times": {"this_property": ["Our DFT code, r²SCAN DFPT permittivity and Born charges with their ground state (20 atoms, 48 k-points, further k-points of its own for the field's response): 2.2 min on 16 vCPUs (AMD EPYC).", "Our DFT code, RPA@r²SCAN dielectric matrix at one q-point with its ground state (20 atoms, 2 k-points, 2,011 empty bands, 150 eV screening cutoff): 1.9 min on 16 vCPUs (AMD EPYC).", "Our DFT code, DD-RSH-CAM single point (20 atoms, 45 k-points): 5.2 min on 32 vCPUs (AMD EPYC).", "Our DFT code, DD-RSH-CAM's screened stand-in single point with band energies (20 atoms, 45 k-points, bands at 2 k-points): 4.5 min on 32 vCPUs (AMD EPYC).", "Our DFT code, r²SCAN single point (20 atoms, 20 k-points): 13 s on 4 vCPUs (AMD EPYC).", "Our DFT code, r²SCAN single point (20 atoms, 84 k-points): 14 s on 16 vCPUs (AMD EPYC).", "Our DFT code, r²SCAN single point with band energies, 2 runs (20 atoms, 20 k-points): 9 s (bands at 19 k-points) and 15 s (bands at 63 k-points) on 16 vCPUs (AMD EPYC).", "Our DFT code, HSE06 single point with band energies (20 atoms, 45 k-points, bands at 2 k-points): 3.9 min on 32 vCPUs (AMD EPYC).", "Our DFT code, r²SCAN single point with band energies (20 atoms, 48 k-points, bands at 4 k-points): 9 s on 16 vCPUs (AMD EPYC).", "Our DFT code, r²SCAN DFPT Γ-point phonons, permittivity and Born charges with their ground state (20 atoms, 48 k-points, further k-points of its own for the field's response): 2.5 min on 16 vCPUs (AMD EPYC).", "pydefect, finite-size charge corrections, 16 runs: 2 to 3 s each on 4 vCPUs, summing to 42 s.", "Its runs, timed or not, include those on the perfect crystal, and the semilocal search for the defect's structures."]}}